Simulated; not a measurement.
{"property": "core-level binding energies and their shifts (XPS)", "surface": "bare cubic TaN(100), distorted", "species": "O2 (oxygen), after a reaction on the surface. It is split into 2 × O (bonded to the surface's Ta). Within the adsorbate 1 O–O bond opened. Within the slab 1 Ta–N bond opened.", "structure_from": "r²SCAN+rVV10 in our DFT code relaxed it, after a search with a learned potential. That search was for the whole adsorbate and met this product on the way, so other products may lie lower, and the barrier to it wasn't calculated. In that functional it lies at -8.73 eV from the clean slab and the free adsorbate.", "series": ["Core levels of the products of the adsorption of light diatomic gases on bare cubic TaN(100), distorted, changing the molecule", "Core levels of the products of the adsorption of oxidants on bare cubic TaN(100), distorted, changing the oxidant", "Core levels of the products of the adsorption of O2 on the bare (100) faces of cubic nitrides and carbides, changing the compound"], "slab": "The slab was cut from the bulk crystal, with 3 atomic layers. The lowest is held at the bulk's places. The best arrangements from annealing with the learned potential PET-MAD-S were at most 0.01 eV lower in DFT. Here its cell has 48 Ta, 48 N and 2 O in all, on 1.54 nm², which makes 0.65 of the added species per nm². Real cubic TaN has vacancies. This perfect, thin slab distorts, which lifts one top N in four and lowers the energy by about 0.17 eV for each top Ta. That pattern is this cell's, not a measured one, and an adsorbate can change it. The clean face is metastable, as a rearranged form of a slab of 64 atoms lies about 0.9 eV lower in r²SCAN+rVV10.", "definition": "A binding energy is the energy that takes one electron out of that atom's core shell, with the other electrons relaxed and the nuclei held, as in the main line of an X-ray photoelectron spectrum (XPS). It counts from the Fermi level. For a shift from a gas, the clean face's work function is added. A shift is this line less the other, so that a positive one is a higher binding energy. Its initial-state part is the change in the depth of the shell's Kohn–Sham level without a hole, and its final-state part is the rest, which is negative where the hole is better screened. Satellites, multiplets and vibrations are left out.", "method": "Plane-wave PAW DFT in VASP 6.6.1, in r²SCAN, RPBE and PBEsol, all on that one structure, with a cutoff of 450 eV, real-space projectors, Gaussian smearing of 0.15 eV, a Γ-centred 3×3 mesh, and the Coulomb kernel cut off across the vacuum. The PAW files are Ta_pv, N_GW and O. Each energy is the difference of two self-consistent total energies, with and without the hole (ΔSCF). The hole is spherical and has no spin, and the rest of the core is frozen. The runs have no spin. The electron goes to the Fermi level. Our own classical correction, for a charge and its mirror image with the calculated dipole, takes out the repulsion of the hole's periodic images. Charges are Bader's, from critic2, and count the hole's own. They're only a rough guide to a shift, since a hole makes its atom's basin swell, and the border between two atoms of one element moves easily. So a species' gain of Bader electrons overstates what the hole draws from the slab, most of all where its atom is bonded to the surface. A bond here is a distance within about 0.4 Å of the sum of two covalent radii.", "scale": "The calculation gives only differences, so each functional is made to match one measured line of each element, which no shift depends on: O 1s at 539.9 eV in H2O gas (as given by Ozaki et al., 2016); Ta 4f7/2 at 21.6 eV from the Fermi level in tantalum (as given by the X-Ray Data Booklet); N 1s at 405.52 eV in NH3 gas (as given by Jana and Herbert, 2023).", "known_errors": "Our lab check was on faces of metals, clean and with atoms or small molecules. r²SCAN missed 19 measured shifts of the substrate's own top atoms by 0.07 eV on average, or 20% of their mean size (RPBE by 0.06 eV and PBEsol by 0.06 eV), and by 0.1 at most, and had the right sign in 15 of the 15 of 0.2 eV or more. It missed 34 binding energies by 0.20 eV on average, or 0.05% (RPBE by 0.26 eV and PBEsol by 0.27 eV), and by 0.7 at most. In a change of those from one species or surface to another it missed by 0.29 eV, or 23% of the changes' mean size. That met our own marks. It had no case like this one, with such a species on this sort of substrate, so these values' errors may be larger. The scale of Ta is set in a metallic crystal, and carries over to other materials less well. On such scales r²SCAN's binding energies of gases were off from measurements by -0.1 to +0.1 eV for Sn, -1.2 to -0.3 eV for Ti, -1.1 to -0.3 eV for Cr, +0.3 to +0.4 eV for Fe and +0.2 to +0.9 eV for Co (at most 0.3%), and no other element was tested. A distance between such a line and another element's has that error too, and shifts between like compounds should be surer. On the molecules by which we chose the PAW files, r²SCAN's shifts differed on average from those of all-electron PySCF, whose whole core relaxes, by 0.03 eV for O (2%; 8 molecules; 0.05 eV in the final-state part alone), 0.19 eV for Ta (6%; 3 molecules; 0.07 eV in the final-state part alone) and 0.04 eV for N (1%; 8 molecules; 0.02 eV in the final-state part alone). In tests on Al, Cu or Ru, a line moved by 0.02 eV on average and 0.07 at most with the holes twice as far apart, at the same coverage (6 holes, in PBEsol); by 0.01 eV on average and 0.02 at most with a finer k-mesh (6 holes, in PBEsol); by 0.04 eV on average and 0.14 at most with a cutoff of 600 eV and exact projectors (6 holes, in r²SCAN). At the top of a tall species the holes' distance moved one by 0.11 eV. No thicker slab of a metal was tested. No shift of a surface species from a free molecule was checked against measurements, and such a one also has the error of the face's vacuum level. The lines are for this coverage, and include the field of the species in the other cells. In three PBEsol tests outside metals, a quarter of the coverage moved a line by 0.14 to 0.37 eV, or 14 to 27% of the species' change to the vacuum level. A line also depends on its structure: bonds 0.02 Å shorter moved one molecule's Hf 4f by 0.22 eV.", "substrate": {"about": "Its own lines are of a hole in a supercell of 128 atoms of the bulk crystal, at the slab's calculated lattice. The scales' crystals have lattices of their own, so even a pure metal's line can differ a little from the one that sets its scale.", "doubt": "Ta's levels in the clean slab's middle lie 0.8 eV higher than the bulk's, from the Fermi level in r²SCAN. So the slab is probably too thin, or too distorted, and its lines and shifts may be off by as much.", "binding_energy_eV": {"Ta 4f7/2": {"r²SCAN": 24.02, "RPBE": 23.92, "PBEsol": 23.89}, "N 1s": {"r²SCAN": 398.42, "RPBE": 398.45, "PBEsol": 398.64}}, "clean_face's_work_function_eV": {"r²SCAN": 3.28, "RPBE": 3.18, "PBEsol": 3.49}, "work_function_with_the_species_in_r²SCAN_eV": 4.03}, "lines": [{"line": "O 1s", "atom": "O1", "which_is": "O, bonded to Ta of the surface", "atoms_like_it_with_itself": 2, "bond_lengths_ang": {"surface Ta": [1.72]}, "height_over_the_clean_face's_outermost_heavy_atom_ang": 1.7, "binding_energy_eV": {"r²SCAN": 530.04, "RPBE": 530.01, "PBEsol": 530.11}, "shifts": [{"from": "free H2O's O bonded to 2 H", "eV": {"r²SCAN": -6.58, "RPBE": -6.71, "PBEsol": -6.3}, "initial-state_part_in_r²SCAN_eV": -1.08, "final-state_part_in_r²SCAN_eV": -5.5}], "in_r²SCAN": {"bader_charge_without_and_with_the_hole_e": [-0.94, -0.62], "species'_gain_of_bader_electrons_with_the_hole": 0.69, "correction_for_the_hole's_images_already_included_eV": -0.01}}, {"line": "Ta 4f7/2", "atom": "Ta2", "which_is": "surface Ta bonded to 5 N, and to O of the species", "atoms_like_it_with_itself": 2, "bond_lengths_ang": {"N": [2.21, 2.23, 2.23, 2.25, 2.71], "species O": [1.72]}, "height_over_the_clean_face's_outermost_heavy_atom_ang": 0.0, "binding_energy_eV": {"r²SCAN": 24.54, "RPBE": 24.31, "PBEsol": 24.24}, "shifts": [{"from": "the substrate's own line", "eV": {"r²SCAN": 0.51, "RPBE": 0.39, "PBEsol": 0.35}, "initial-state_part_in_r²SCAN_eV": -0.04, "final-state_part_in_r²SCAN_eV": 0.55}], "in_r²SCAN": {"bader_charge_without_and_with_the_hole_e": [2.39, 2.02], "range_of_the_like_atoms'_initial-state_shifts_from_this_one_eV": [0.0, 0.07], "correction_for_the_hole's_images_already_included_eV": 0.0}}], "agreement_of_the_functionals": {"shifts_whose_sign_they_agree_on": 2, "shifts_whose_sign_they_disagree_on": 0, "their_mean_span": "0.28 eV, or 8% of the shifts' mean size"}, "clean_face's_top_atoms'_binding_energies_in_r²SCAN_eV": ["Ta bonded to 5 N, 0.7 Å deep: 23.85"], "structure": {"about": "In Å, with z along the outward normal. The atoms with lines are numbered, and the rest of the species and the slab's nearest atoms follow.", "cell_ang": [[12.409, 0.0, 0.0], [0.0, 12.409, 0.0], [0.0, 0.0, 17.0]], "atoms": ["O1 0.00 0.00 0.00", "Ta2 0.05 0.04 -1.71", "O 3.21 -3.08 -0.03", "Ta 3.18 -3.06 -1.75", "N 1.58 1.58 -2.10", "N -1.50 -1.48 -2.23", "N -1.48 1.58 -2.23", "N 1.62 -1.49 -2.21", "N 0.07 0.16 -4.43", "N 1.61 -4.58 -2.19", "N 4.72 -1.53 -2.21", "N 4.69 -4.61 -2.28", "Ta 0.05 -3.00 -2.44", "Ta 3.13 0.11 -2.42", "Ta -3.11 0.06 -2.39", "Ta 0.19 3.23 -2.37", "Ta -1.30 -1.53 -4.45", "Ta 1.47 -1.54 -4.46", "Ta 1.75 1.56 -4.40", "Ta -1.61 1.57 -4.47"]}, "run_times": ["the ground state of a slab in VASP, in PBEsol and then RPBE and then r²SCAN (98 atoms): 2,322 s on 16 vCPUs (AMD EPYC).", "a core hole of a slab in VASP, in PBEsol and then RPBE and then r²SCAN, 2 runs (98 atoms): 1,172 to 2,024 s each on 16 vCPUs (AMD EPYC, Intel Xeon)."]}